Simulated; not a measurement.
{"formula": "Ca2Zn3In5", "space_group": "Ibam", "property": "optical response and colour of a metal", "method": {"name": "r²SCAN", "program": "dft", "known_error": "In our tests on 21 metals, its reflectance near 633 nm missed the measured one by 4 percentage points in the median, but by 19 to 28 in copper, TiN and AuAl₂, and in an earlier test by 38 in VN."}, "notes": ["The spectrum is that of independent particles, without local fields or spin–orbit coupling. The free electrons' damping isn't calculated, but taken as 0.1 eV. The transitions between bands are smeared by 0.1 eV, and their lifetimes, which would smooth peaks and dips, are left out.", "A reflectance is a flat surface's at normal incidence, and the colour is that of its mirror reflection in daylight. They and ε are means over polarisations. The film is free-standing and has that mean ε, and the sunlight is AM1.5G. The sphere is far smaller than the wavelength, and a value for a range is a mean over photon energy.", "The lowest plasmon is taken as the first energy at which ε₁ rises through zero with an ε₂ under 2, or under 5 if that zero is sharp. The strongest peak of energy loss can lie far higher. Over 8 eV ε₁ often grazes zero, so the plasmon can be many eV wide, and another zero could have counted. Its energy hasn't been tested against measurement."], "structure": {"cell": {"a": 12.049, "b": 12.455, "c": 6.257}, "sites": [["Ca", "8j", 0.257, 0.1307, 0], ["Zn", "4a", 0, 0, 0.25], ["Zn", "8j", 0.1389, 0.3749, 0], ["In", "4b", 0.5, 0, 0.25], ["In", "8g", 0, 0.2492, 0.25], ["In", "8j", 0.1472, 0.8893, 0]], "relaxed_in": "r²SCAN", "starting_structure": "a guess, made by putting other elements into a known structure and scaling its cell"}, "values": {"unscreened_plasma_energy_of_free_electrons_eV": 4.95, "least_unscreened_plasma_energy_over_polarisations_eV": 3.5, "polarisation_of_plasmon_and_onset": "along c", "lowest_plasmon_eV": 11.53, "interband_onset_eV": null, "reflectance_percent": {"450 nm": 67, "550 nm": 60, "633 nm": 63, "650 nm": 63}, "permittivity_at_633_nm": {"ε1": -4.3, "ε2": 30}, "interband_ε2": {"0.5 eV": 21, "0.75 eV": 21, "1 eV": 22, "1.25 eV": 25, "1.5 eV": 28, "2 eV": 28, "3 eV": 16, "5 eV": 3.6}, "plasmonic_quality_−ε1/ε2_at_633_nm": 0.14, "colour_CIELAB": {"L*": 82, "a*": 4, "b*": -5, "C*": 6}, "sunlight_absorbed_by_an_opaque_piece_percent": 37, "daylight_through_a_10_nm_film_percent": 16, "width_of_hyperbolic_range_eV": 0.07, "absorption_of_a_small_sphere_in_water_um2_per_um3": {"400 to 700 nm": 10, "700 to 1350 nm": 4.6}, "mean_interband_ε2_from_800_to_2500_nm": 23}, "ground_state": {"method": "r²SCAN", "program": "dft", "energy_above_hull_meV_per_atom": 45, "magnetic_order": "none"}, "notes_on_the_results": {"notes": ["The free electrons' plasma energy is 4.95 eV (3.5 along a, 5.4 along b and 5.7 along c). The plasmon is given for light polarised along c, where the crystal conducts best. That polarisation's ε₁ first rises through zero at 1.24 eV, but with an ε₂ of 19 that is too damped to count as a plasmon. The lowest zero that is sharp, or has little loss, is the plasmon at 11.53 eV.", "Up to 8 eV, the mean ε₂ of the transitions between bands has a local peak of 36 at 1.8 eV. For light polarised along c, the ε₂ of the transitions between bands is already over 1 at 0.3 eV, the lowest energy that is looked at, so no onset is given. A clear window, in which it stays under 1 just above the plasmon, is looked for only where the plasmon lies under 5 eV.", "At 633 nm, by axis, ε is 0.74 + 30i along a, −6.7 + 30i along b and −6.9 + 29i along c. Depending on the polarisation, it reflects 60% along a, 64% along b and 64% along c, a contrast of 4 points.", "The absorption of a small sphere of it in water has no strong, clear peak between 0.5 and 5 eV, but rises to 105 μm² per μm³ by 5 eV. The sphere's plasmon needs ε₁ near −3.5 and a small ε₂.", "From 0.83 eV to 0.90 eV the crystal is hyperbolic: ε₁ is negative for one polarisation and positive for another, and in both larger in size than ε₂. The loss matters least at 0.85 eV, where ε is 21 + 19i along a, −25 + 27i along b and −28 + 25i along c. Its lower end is set by the positive ε₁, and just beyond it ε is 18 + 18i along a. Its upper end is set by the negative ε₁, and just beyond it ε is −23 + 23i along c."]}, "run_times": {"this_property": ["r²SCAN single point with independent-particle optics (20 atoms, 144 k-points, 274 bands, k·p interpolation between the k-points): 3.8 min on 16 vCPUs (Intel Xeon)."]}}